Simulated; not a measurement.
{"formula": "CsPt2B2", "space_group": "C2/m", "property": "relaxed structure and formation energy", "method": {"name": "r²SCAN", "program": "our DFT code", "known_error": "On alloys and other crystals with few anions or none in our tests, it missed measured formation enthalpies by 0.05 eV per atom and volumes by 1.5% on average. Its competing phases and elements may have used any of our builds. Put on one zero, their energies agreed within 0.13 meV per atom in nine of ten, but about one magnetic run in fifty ended in another state."}, "notes": ["A learned potential took the relaxation's first steps, and DFT finished it. No distortion of lower symmetry was looked for, except any that an order of spins or orbitals brings, so the crystal may be unstable against one.", "The values with spin–orbit coupling rest on a further run, with no atom moved. All the others leave it out. In our tests on six compounds, our DFT code and VASP differed by 0.01 eV per atom on average in the coupling's effect on the formation energy.", "The hull is built from a list of measured and predicted phases of these elements, in the same method. Most of those were relaxed by a learned potential and then loosely by DFT, which in a few left the potential's cell as it was.", "In our tests the cohesive energies of 22 transition metals missed by 0.4 eV per atom on average, and a compound carries its elements' errors in proportion.", "The states at the Fermi level are averaged over about 0.1 eV.", "The formation energy is relative to bcc Cs, fcc Pt and α-rhombohedral B.", "Our list of phases has no other structure of this formula, so none was compared."], "structure": {"cell": {"a": 5.195, "b": 6.612, "c": 7.111, "beta": 113.38}, "sites": [["Cs", "2a", 0, 0, 0], ["Pt", "4h", 0, 0.2058, 0.5], ["B", "4i", 0.3289, 0, 0.5109]], "relaxed_in": "r²SCAN", "before_relaxation": {"source": "a guess, made by putting other elements into another crystal's structure, and relaxing or resizing it with learned potentials", "space_group": "C2/m", "cell": {"a": 5.172, "b": 6.612, "c": 6.934, "beta": 108.88}, "sites": [["Cs", "2a", 0, 0, 0], ["Pt", "4h", 0, 0.2043, 0.5], ["B", "4i", 0.3292, 0, 0.5106]]}}, "values": {"formation_energy_eV_per_atom": -0.43, "energy_above_hull_meV_per_atom": 0, "cohesive_energy_eV_per_atom": 5.31, "band_gap_eV": 0.0, "states_at_fermi_level_per_eV_per_atom": 0.19, "unenhanced_sommerfeld_coefficient_mJ_per_K2_per_mol_of_atoms": 0.45, "density_g_per_cm3": 8.07, "volume_Å3_per_atom": 22.42, "magnetic_order": "none", "formation_energy_with_spin_orbit_eV_per_atom": -0.415, "band_gap_with_spin_orbit_eV": 0.0, "states_at_fermi_level_with_spin_orbit_per_eV_per_atom": 0.19, "dimensions_of_bonding": 3, "is_polar": false, "nearest_neighbours_Å": {"B–B": 1.84, "Pt–B": 2.15, "Cs–B": 3.35}, "neighbours": {"Cs": "4 B (2 at 3.35 and 2 at 3.82 Å, the nearest two 180° apart), 8 Pt (4 at 3.81 and 4 at 3.98 Å) and 4 Cs at 4.20 Å [2 more B at 4.44 Å]", "Pt": "4 B (2 at 2.15 and 2 at 2.16 Å), 3 Pt (2 at 2.66 and 1 at 2.72 Å) and 4 Cs (2 at 3.81 and 2 at 3.98 Å) [1 more Pt at 3.89 Å]", "B": "1 B at 1.84 Å, 4 Pt (2 at 2.15 and 2 at 2.16 Å) and 2 Cs at 3.35 and 3.82 Å"}, "lowest_mixture_of_other_formulas": [{"formula": "Cs2Pt4B3", "space_group": "Ibam", "share_of_atoms": 0.9, "formation_energy_eV_per_atom": -0.253, "structure_is_from": "Alexandria"}, {"formula": "B", "share_of_atoms": 0.1}], "energy_above_that_mixture_meV_per_atom": -202}, "notes_on_the_results": {"notes": ["No lower state came from starting with parallel spins."]}, "run_times": {"relaxation_and_ground_state": ["The learned potential PET-MAD, first guess at the structure, which DFT may not use (5 atoms): 14 s on 4 vCPUs (AMD EPYC).", "Our DFT code, r²SCAN single point, 5 runs (5 atoms): from 9 s (96 k-points, spin-polarised) to 17 s (810 k-points) on 4 vCPUs (Intel Xeon), summing to 67 s.", "Our DFT code, r²SCAN relaxation, 2 runs (5 atoms): 10 s (360 k-points, 7 steps) and 35 s (810 k-points, 4 steps) on 16 vCPUs (Intel Xeon).", "Our DFT code, r²SCAN single point with band energies (5 atoms, 384 k-points, bands at 553 k-points): 8 s on 16 vCPUs (Intel Xeon).", "Our DFT code, r²SCAN single point with density of states (5 atoms, 180 k-points, 1,440-point k-mesh for the density of states): 14 s on 16 vCPUs (Intel Xeon).", "Our DFT code, r²SCAN+SOC single point with density of states (5 atoms, 180 k-points, 1,440-point k-mesh for the density of states): 22 s on 16 vCPUs (Intel Xeon).", "Together these used 29 vCPU-minutes."]}}